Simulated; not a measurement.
{"formula": "Ca3Au2As", "space_group": "P-3m1", "property": "electric field gradients and quadrupole couplings", "method": {"name": "r²SCAN", "program": "dft", "known_error": "These runs use's own PAW data, which differ from the ground state's."}, "notes": ["The gradients are for atoms at rest. Vzz is the tensor's principal value of largest size. A coupling is the size of eQVzz/h, for the isotope's tabulated quadrupole moment Q (Stone, IAEA, INDC(NDS)-0833, 2021). A site's number counts its element's sites in the structure's order.", "Spin–orbit coupling is left out, which can move the gradients at and beside Au. In our tests it moved some heavy elements' by next to nothing, and Bi's in Bi₂Se₃ by over half."], "caution": "Some of these results are doubtful; see the notes after them.", "values": {"sites": {"Ca1": {"Vzz_1e21_V_per_m2": 0.43, "asymmetry": 0.0, "isotope": "43Ca", "quadrupole_coupling_size_MHz": 0.426, "highest_NQR_line_MHz": 0.091}, "Ca2": {"Vzz_1e21_V_per_m2": 0.02}, "Au": {"Vzz_1e21_V_per_m2": -1.36, "asymmetry": 0.0, "Vzz_axis": "along c (towards a neighbouring Ca)", "isotope": "197Au", "quadrupole_coupling_size_MHz": 18.0, "highest_NQR_line_MHz": 9.01}, "As": {"Vzz_1e21_V_per_m2": 1.55, "asymmetry": 0.0, "isotope": "75As", "quadrupole_coupling_size_MHz": 11.7, "highest_NQR_line_MHz": 5.84}}}, "structure": {"cell": {"a": 5.045, "c": 6.435}, "sites": [["Ca", "1a", 0, 0, 0], ["Ca", "2d", "1/3", "2/3", 0.3437], ["Au", "2d", "1/3", "2/3", 0.8737], ["As", "1b", 0, 0, 0.5]], "relaxed_in": "r²SCAN", "starting_structure": "a calculated one from the Alexandria database"}, "ground_state": {"method": "r²SCAN", "program": "dft", "energy_above_hull_meV_per_atom": 68, "magnetic_order": "none"}, "notes_on_the_results": {"notes": ["By Löwdin's projections in the DFT code, Au's d orbitals hold 9.72 electrons, and dxy + dx²−y² − (dxz + dyz)/2 − dz² is 0.00, with z along the axis of Vzz. These counts move charge from anions to cations, so they compare only between sites with like neighbours, and to about 0.03 electron. A positive imbalance makes Vzz more positive, but uneven p orbitals, which aren't counted, often outweigh it.", "The gradient at Au is less sure than the known error says. Those of linear gold(I) were 11 to 38% too small, and those of square-planar gold(III) up to 1.9 mm/s off, most of all where the measured one is near zero.", "At Ca1, Ca2 and As, a coarser mesh of k-points may change the gradient by up to a quarter, or by 0.04 × 10²¹ V/m² where it is small.", "At Ca2 the asymmetry comes out as 0.00, and 43Ca's coupling and highest NQR line as 0.021 and 0.004 MHz. Only Vzz is given as a value, and it shows only that the gradient is near zero, since in a metal so small a one may be mostly the k-mesh's noise."]}, "run_times": {"this_property": ["r²SCAN single point with electric field gradients (6 atoms, 3,328 k-points): 1.8 min on 4 vCPUs (Intel Xeon).", "r²SCAN single point with electric field gradients on a coarser k-mesh as a check (6 atoms, 1,690 k-points): 19 s on 4 vCPUs (Intel Xeon).", "r²SCAN single point (6 atoms, 800 k-points): 15 s on 4 vCPUs (AMD EPYC).", "Together these used 9.4 vCPU-minutes."]}}